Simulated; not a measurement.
{"formula": "SrSnS3", "space_group": "Pnma", "property": "point defect", "of": {"defect": "interstitial H"}, "method": {"name": "r²SCAN supercell at one k-point, searched from several starting structures in PBEsol, corrected for its size, and set against HSE06's band edges", "program": "VASP 6.6.1, with our DFT code for the band edges and the permittivity, and pydefect 0.10.1 for the correction"}, "notes": ["Charges from +1 to −1 were calculated, in a supercell of 80 atoms whose images lie 11.4 Å apart. There, at one mean-value k-point, away from Γ, VASP relaxed twelve defect structures with PBEsol, and then, with r²SCAN, the best at each charge that the defect held. A relaxation stops, often at its first step in the second functional, once it is predicted to gain under 4 meV more in the first or 8 meV in the second, and that gain is counted. One that runs out of steps may have up to 50 meV left. The size correction (after Kumagai and Oba) uses a static permittivity of 14 to 20 by axis.", "Only its likeliest places were calculated, so a lower one may have been missed. Only the nearest neighbours are listed, so longer bonds may be left out.", "The remaining notes are on the crystal's structure and ground state.", "The gap in r²SCAN is typically 20 to 30% too narrow, by our tests."], "caution": "Some of these results are doubtful; see the notes after them.", "values": {"host_band_gap_eV": 1.61, "stable_charges": [1, 0], "further_charges_may_be_stable": true, "transition_levels": [{"charges": "+1/0", "above_valence_band_eV": null, "below_conduction_band_eV": null}], "formation_energy_with_fermi_level_at_valence_band_top_eV": {"+1": -0.05, "0": null, "-1": 3.25}, "formation_energy_with_fermi_level_in_mid_gap_eV": 0.76, "growth_for_these_energies": {"favours_the_defect": "most", "chemical_potentials_from_elements_at_0_K_eV": {"H": -0.71}, "in_equilibrium_with": ["H₂ gas at 1000 K and 1 bar"]}, "unpaired_electrons": {"+1": 0, "0": 1}}, "structure": {"cell": {"a": 8.336, "b": 3.888, "c": 14.179}, "sites": [["Sr", "4c", 0.0754, 0.25, 0.1769], ["Sn", "4c", 0.3278, 0.25, 0.9422], ["S", "4c", 0.2039, 0.25, 0.785], ["S", "4c", 0.3472, 0.25, 0.5047], ["S", "4c", 0.4737, 0.25, 0.1043]], "relaxed_in": "r²SCAN", "starting_structure": "a calculated one from the Materials Project"}, "ground_state": {"method": "r²SCAN", "program": "our DFT code", "energy_above_hull_meV_per_atom": 4, "magnetic_order": "none"}, "notes_on_the_results": {"notes": ["Aligned by the mean electrostatic potential, HSE06's valence-band top lies 0.36 eV below r²SCAN's, and its conduction-band bottom 0.12 eV above r²SCAN's, whose gap is 1.12 eV with the supercell's settings. These values leave out spin–orbit coupling, which hardly changes the ground state's gap. Unless it is said below, a deep level stays put while those edges move, so its depth changes by that edge's shift.", "It isn't known whether the defect can turn negative.", "At a charge of +1, it has 1 S at 1.40 Å. At a charge of 0 the defect has the localised electron. 31% of its orbital is on one Sn, with 35% in all on five S nearby. The Sn's 6 bonds to S, of 2.53 to 2.61 Å, lengthen by between 0.07 and 0.12 Å.", "At a charge of −1 it or the atoms near it can rearrange, but the best such structure that was found misses being stable by 0.14 eV where it comes nearest: it has 1 S at 1.37 Å.", "These further numbers aren't settled. The distortion that traps the electron costs 0.41 eV, so that its light would peak at 1.14 eV.", "At a charge of 0 the electron is loosely trapped. In our tests such ones came out up to 1.1 eV deeper than in HSE06, so that charge's energy and levels aren't settled.", "These numbers aren't settled, and are only for information. With the Fermi level at the valence-band top, the formation energy came out at 1.49 eV at a charge of 0. A localised carrier's energy is from an orbital of the distorted cell without it, and moves with its band edge from r²SCAN to HSE06. Counted from the valence-band top, the runs put the level (+1/0) at 1.54 eV.", "H₂ is taken as no richer than at 1000 K and 1 bar, and all else is at 0 K. Steam and hydrogen's other gaseous compounds are counted only as solids at 0 K, so in a crystal that hydrogen reduces easily the true formation energy is higher. With the Fermi level less than 0.05 eV above the valence-band top its energy is below zero, so it would form until it had pushed the Fermi level back."], "on_the_method": {"known_error": "This sort of defect wasn't checked systematically, but donors' levels deeper than 0.1 eV were 0.4 eV from measured ones on average, and anion vacancies' 0.6 eV; formation energies were 0.5 eV off for Schottky and Frenkel pairs, nearly all in halides, and a like calculation of neutral oxygen vacancies was 0.8 eV off."}}, "run_times": {"this_property": ["Our DFT code, r²SCAN single point (20 atoms, 24 k-points): 17 s on 4 vCPUs (AMD EPYC).", "Our DFT code, HSE06 single point with band energies (20 atoms, 32 k-points, bands at 4 k-points): 2.6 min on 32 vCPUs (AMD EPYC).", "Our DFT code, r²SCAN single point with band energies (20 atoms, 42 k-points, bands at 4 k-points): 23 s on 4 vCPUs (AMD EPYC).", "Our DFT code, r²SCAN DFPT Γ-point phonons, permittivity and Born charges with their ground state (20 atoms, 60 k-points, further k-points of its own for the field's response): 1.7 min on 16 vCPUs (AMD EPYC).", "pydefect, finite-size charge corrections, 19 runs: 2 to 5 s each on 4 vCPUs, summing to 53 s.", "Its runs, timed or not, include those on the perfect crystal, and any on an element, but not those behind its hull of competing phases."]}}